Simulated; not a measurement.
{"formula": "AgMnF4", "space_group": "P2_1/c", "property": "magnetic ordering temperature, exchange couplings and magnons", "method": {"name": "r²SCAN+U (U = 1.7 eV on Mn) fit to collinear orders' energies, with a classical Monte Carlo", "program": "The DFT code and UppASD 6.0.2", "known_error": "On oxides and fluorides with a U it was mostly too low, and came within a quarter of the measured ordering temperature for 7 of 9 in our first test but only 1 of 11 in a second, where it gave 0.1 to 2 times the measured one, and it was far too high for a ferromagnetic iodide."}, "notes": ["These values belong to the calculated collinear order, which may well not be the real one, and another order would have others.", "The couplings are from the energies of collinear orders, with the relaxed crystal held. 18 runs were made, in cells of up to 24 atoms. The k-meshes have 27 to 54 points.", "The Curie–Weiss temperature is much rougher than an ordering temperature, and can have the wrong sign where couplings compete.", "A coupling's neighbours are the number of such pairs that an atom of its first site has, on average.", "With the same couplings, quantum spins S would have mean-field and Curie–Weiss temperatures (S + 1)/S times as large as these classical ones.", "With a U the couplings and magnons may still be too strong. Classical spins order too low, which can hide that in the temperature.", "The remaining notes are on the crystal's structure and ground state.", "In our tests on five chlorides and bromides, the gap in r²SCAN with a U was up to 1.5 eV too narrow. We have tested no fluoride, whose gap may be several eV too narrow.", "r²SCAN+U can choose the wrong magnetic order, or give one to a crystal that really has none."], "caution": "The crystal's structure or ground state is in some doubt; see the notes after the results.", "values": {"curie_temperature_K": 20, "mean_field_temperature_K": 34, "curie_weiss_temperature_K": 34, "model_keeps_the_order": true, "magnon_bandwidth_meV": 8.5, "spin_wave_stiffness_meV_Å2": 8.5, "exchange_stiffness_pJ_per_m": 0.17, "mean_spins_with_what_they_induce_μB": {"Mn": 4.0}, "chief_couplings": [{"pair": "Mn–Mn", "distance_Å": 3.74, "neighbours": 4, "J_meV": 2.06}, {"pair": "Mn–Mn", "distance_Å": 5.32, "neighbours": 2, "J_meV": 0.15}, {"pair": "Mn–Mn", "distance_Å": 5.61, "neighbours": 2, "J_meV": 0.06}, {"pair": "Mn–Mn", "distance_Å": 6.54, "neighbours": 4, "J_meV": 0.07}, {"pair": "Mn–Mn", "distance_Å": 7.48, "neighbours": 2, "J_meV": -0.11}]}, "structure": {"cell": {"a": 5.61, "b": 5.257, "c": 5.319, "beta": 95.07}, "sites": [["Ag", "2a", 0, 0, 0], ["Mn", "2d", 0.5, 0, 0.5], ["F", "4e", 0.2012, 0.1307, 0.4064], ["F", "4e", 0.3809, 0.8303, 0.7744]], "relaxed_in": "r²SCAN+U (U = 1.7 eV on Mn)", "starting_structure": "a calculated one, made by putting other elements into a structure from the Materials Project or the Crystallography Open Database and relaxing it with the learned potential PET-OMat"}, "ground_state": {"method": "r²SCAN+U", "program": "dft", "energy_above_hull_meV_per_atom": 0, "magnetic_order": "ferromagnetic", "kind_of_order_is_decided_in_this_method": false}, "notes_on_the_results": {"notes": ["They are fitted to E = −Σ J e·e over pairs of unit vectors, so a positive J favours parallel spins. There are 7 couplings, out to 7.5 Å, which take in those of longer bonds. Of the couplings, 2 are too small to tell from none, and taken as none. The fit has no separate term for one bond within that reach. The fit misses the energies by 0.06 meV per spin, where those energies span 8.6 meV per spin.", "All of one atom's couplings add up to: Mn +8.72 meV.", "In the model this order is stable against every small turn, so no spiral, canting or other order lies lower.", "The magnons are from linear spin-wave theory without anisotropy. Their stiffness is the geometric mean of three principal values that run from 3.0 to 16 meV Å².", "The remaining notes are on the crystal's structure and ground state.", "The crystal's relaxation moved far from the starting structure.", "The magnetic order is undecided, since the lowest states are too close to rank with confidence.", "The gap depends on the order: in r²SCAN+U and on the same k-points, another state, with opposed spins and no net moment, has a gap that is 0.19 eV wider."]}, "run_times": {"this_property": ["r²SCAN+U single point, 11 runs (spin-polarised): from 16 s (12 atoms, 54 k-points) to 50 s (24 atoms, 30 k-points) on 4 vCPUs (AMD EPYC), summing to 6.0 min.", "r²SCAN+U single point, 7 runs (24 atoms, spin-polarised): from 10 s to 18 s (both of those: 36 k-points) on 16 vCPUs (AMD EPYC), summing to 98 s.", "UppASD, classical Heisenberg Monte Carlo temperature scan with the model's ground state and spin waves (2 spins and 14 couplings per cell, supercells of some thousands of spins): 19 s on 16 vCPUs (AMD EPYC).", "Together these used 55 vCPU-minutes."]}}